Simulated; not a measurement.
{"formula": "RbBaRhF6", "space_group": "F-43m", "property": "band gap", "method": {"name": "HSE06, without phonons or spin–orbit coupling, but for the values that name the coupling", "program": "dft", "known_error": "In our tests on 13 compounds of Ru, Rh or Os without moments, to which it gave under 2.3 eV, HSE06's gap was always wider than the measured one, by 0.35 eV on average."}, "notes": ["If this gap lies between the filled and the empty d levels of Rh, excitations within that shell can absorb light far below it."], "values": {"band_gap_eV": 4.64, "gap_type": "direct", "valence_top_at": "X", "conduction_bottom_at": "X", "least_direct_gap_eV": 4.64, "band_gap_with_spin_orbit_eV": 4.55}, "structure": {"cell": {"a": 8.251}, "sites": [["Rb", "4a", 0, 0, 0], ["Ba", "4b", 0.5, 0.5, 0.5], ["Rh", "4c", 0.25, 0.25, 0.25], ["F", "24g", 0.0107, 0.25, 0.25]], "relaxed_in": "r²SCAN", "starting_structure": "a calculated one, made by putting other elements into a structure from the Materials Project or the Crystallography Open Database and relaxing it with the learned potential PET-OMat"}, "ground_state": {"method": "r²SCAN", "program": "dft", "energy_above_hull_meV_per_atom": 0, "band_gap_eV": 2.77, "magnetic_order": "none"}, "notes_on_the_results": {"notes": ["The gap with spin–orbit coupling is HSE06's, less the 0.09 eV that the coupling takes from the gap in r²SCAN on this structure."]}, "run_times": {"this_property": ["HSE06 single point (9 atoms, 4×4×4 k-mesh): 21 s on 16 vCPUs (Intel Xeon).", "r²SCAN+SOC single point with band energies (9 atoms, 4×4×4 k-mesh, with a search for the band edges over many further k-points): 14 s on 16 vCPUs (Intel Xeon).", "Together these used 9.3 vCPU-minutes.", "Of these, the runs added for a study of the band edges with spin–orbit coupling (methods run: r²SCAN+SOC) used 3.7 vCPU-minutes.", "A calculation may also rest on runs that weren't added for it."]}}